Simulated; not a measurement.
{"formula": "HfTiMo", "space_group": "Amm2", "property": "orbital make-up of the electronic states", "method": {"name": "r²SCAN, with Löwdin's projections of the states", "program": "our DFT code", "known_error": "In our tests on 61 crystals, our DFT code and VASP agreed within 0.05 eV on a centre and 1 point on a share nine times in ten, but another choice of orbitals often changes a share by 10 to 60% of itself, and typically moves a centre by 0.1 eV, or by 0.3 for an early metal's d and 0.7 for a metal's p."}, "notes": ["Our DFT code projects the states on free atoms' orbitals, made orthogonal by Löwdin's method, and our own script averages over energy, so counts and shares are approximate.", "A shell's centre is the mean energy of the middle 80% of its filled states, over all its element's atoms, and its marks are the means around their 10% and 90% points. Its count includes its share of the bonds, so a formally empty shell has one too.", "Energies are from the Fermi level, and states are counted down to −17 eV. A shell may have gaps between its marks, so its centre is a mean and needn't be a level. Weight in a distant band can pull a mark far out, and the centre too.", "Densities of states are of both spins, and are converged to about 5%, except beside narrow peaks and in dips. Those at the Fermi level are averaged over about 0.1 eV, so beside a steep edge they take in its tail.", "The rest of the states lies in shells that aren't named, such as most elements' outer s, or in no orbital, as between the atoms. Most metals' empty p shells aren't projected on, so their neighbours' counts and shares take in part of that weight.", "These states are calculated without spin–orbit coupling, which would split Hf 5d."], "caution": "The crystal's structure or ground state is in some doubt; see the notes after the results.", "structure": {"cell": {"a": 8.917, "b": 5.403, "c": 9.066}, "sites": [["Hf", "4c", 0.1961, 0, 0], ["Hf", "4c", 0.3197, 0, 0.3339], ["Ti", "4c", 0.2483, 0, 0.6642], ["Ti", "4d", 0, 0.2432, 0.2524], ["Mo", "2a", 0, 0, 0.4958], ["Mo", "2b", 0.5, 0, 0.8339], ["Mo", "4e", 0.5, 0.2445, 0.0809]], "relaxed_in": "r²SCAN", "starting_structure": "a calculated one from the Alexandria database"}, "values": {"filled_shells": {"Hf 5d": {"electrons_per_atom": 3.0, "centre_eV": -1.31, "lower_mark_eV": -3.3, "upper_mark_eV": -0.2}, "Ti 3d": {"electrons_per_atom": 2.9, "centre_eV": -1.17, "lower_mark_eV": -3.0, "upper_mark_eV": -0.2}, "Mo 4d": {"electrons_per_atom": 5.4, "centre_eV": -1.9, "lower_mark_eV": -3.6, "upper_mark_eV": -0.6}}, "states_at_the_fermi_level_per_eV_per_atom": 1.2, "mean_states_per_eV_per_atom_in_ranges_from_the_fermi_level": {"−1.5 to 0 eV": 1.43, "−0.3 to 0 eV": 1.43, "0 to 0.3 eV": 1.07, "0 to 1.5 eV": 0.78}, "shares_at_the_fermi_level_percent": {"Ti 3d": 36, "Hf 5d": 34, "Mo 4d": 15, "the rest": 15}, "states_at_the_fermi_level_per_eV_per_atom_of_its_element": {"Hf 5d": 1.21, "Ti 3d": 1.28, "Mo 4d": 0.56}}, "ground_state": {"method": "r²SCAN", "program": "our DFT code", "energy_above_hull_meV_per_atom": 51, "magnetic_order": "antiferromagnetic", "kind_of_order_is_decided_in_this_method": false}, "notes_on_the_results": {"notes": ["Within 1.5 eV of the Fermi level the density of states, per eV and atom and averaged over about 0.1 eV, is highest (1.75) at −0.45 eV. It stays above half of that from −2.08 to +0.38 eV, which reaches beyond those 1.5 eV. Within 1.5 eV of the Fermi level it is lowest (0.52) at +0.70 eV.", "The remaining notes are on the crystal's structure and ground state.", "The magnetic order is undecided, since the lowest states are too close to rank with confidence. DFT often gives a metal weak moments that the real one lacks, so this one's may not be real."]}, "run_times": {"this_property": ["Our DFT code, r²SCAN single point with density of states (24 atoms, 112 k-points, 768-point k-mesh for the density of states, spin-polarised): 15 min on 16 vCPUs (AMD EPYC)."]}}